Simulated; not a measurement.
{"formula": "CoF2", "space_group": "P4_2/mnm", "property": "relaxed structure and ground state", "method": {"name": "vdW-DF-cx", "program": "VASP 6.6.1", "in_general": "The crystal is relaxed with density functional theory in VASP, a plane-wave PAW code, using vdW-DF-cx, a nonlocal van der Waals functional, with spin. DFT starts from a learned potential's guess (PET-MAD or PET-OMat) where that lies near the starting structure, and from the starting structure too where the guess goes far. A few collinear magnetic orders are tried wherever a moment survives, and the relaxation keeps the starting symmetry unless such an order lowers it. All this is at 0 K, for perfectly ordered crystals, without zero-point energy, spin–orbit coupling or a Hubbard U. VASP gives the energies, forces and stresses, and our own optimiser moves the atoms and the cell, with the stress corrected for the finite cutoff.", "caveats": ["This functional's exchange is a GGA's, which makes a magnetic insulator's gap far too narrow, or closes it. In our test rev-vdW-DF2 gave NiCl₂ 1.0 eV, where HSE06 gave 4.2."]}, "notes": ["This functional's exchange is a GGA's, which makes a magnetic insulator's gap far too narrow, or closes it. In our test rev-vdW-DF2 gave NiCl₂ 1.0 eV, where HSE06 gave 4.2."], "structure": {"cell": {"a": 4.646, "c": 3.207}, "sites": [["Co", "2a", 0, 0, 0], ["F", "4f", 0.3036, 0.3036, 0]], "relaxed_in": "vdW-DF-cx", "starting_structure": "a measured one from the Crystallography Open Database", "before_relaxation": {"space_group": "P4_2/mnm", "cell": {"a": 4.696, "c": 3.179}, "sites": [["Co", "2a", 0, 0, 0], ["F", "4f", 0.3034, 0.3034, 0]]}}, "values": {"volume_Å3_per_atom": 11.54, "density_g_per_cm3": 4.65, "formation_energy_eV_per_atom": -1.687, "band_gap_eV": 0.39, "least_direct_gap_eV": 0.47, "magnetic_order": "antiferromagnetic", "net_spin_moment_μB_per_formula_unit": 0.0, "largest_atomic_spin_moment_μB": 2.52}, "measured": ["Measured at 293 K: a = 4.696 Å and c = 3.179 Å (O'Toole and Streltsov, Acta Crystallographica B, 2001; COD 2103614). The relaxed volume is 1.3% smaller. In the measured cell, the relaxed fractional coordinates put every atom within 0.01 Å of its measured place."], "notes_on_the_results": {"notes": ["Relaxed CoF₂: space group P4_2/mnm, 6 atoms in the primitive cell, 11.54 Å³ per atom, 4.65 g/cm³", "Neighbours: Co has 6 F (2 at 1.99 and 4 at 2.06 Å) [CoF₆ octahedron, angles 78 to 102°]. F has 3 Co (1 at 1.99 and 2 at 2.06 Å). The shortest Co–Co distance is 3.21 Å.", "Formation energy: −1.687 eV per atom, from ferromagnetic hcp Co (space group P6_3/mmc) and F₂ molecules.", "Magnetism: antiferromagnetic, with no net moment. Spins are opposed in all of the Co–Co pairs at 3.21 Å and in half at 3.66 Å. The spins form alternating (101) layers, 2.6 Å apart. The moments within atomic spheres, whose radii are about 0.4 of each atom's shortest bond and so grow with it, are Co ±2.52, F ±0.05 μB.", "This is the lowest state found from 12 collinear starts. On the structure relaxed from parallel spins, rougher runs with fewer k-points give the states these energies in meV per Co, by the share of Co–Co pairs that are opposed: all at 3.21 Å and 3/4 at 4.64 Å, −10.6; all at 3.21 Å and 1/4 at 4.64 Å, −10.3; this order (all at 3.21 Å and half at 4.64 Å), −10.1; all at 3.21 Å and all at 4.64 Å, −8.7; parallel, 0. With each relaxed and with the full k-points, this state lies 10.6 meV per Co below parallel spins. The order that is lowest in the list ends 0.9 meV per Co above this one. The list leaves out further states, from −8.6 up.", "This order strains the crystal by up to 0.5% and shifts atoms by up to 0.01 Å, which is averaged out in the structure above.", "Band gap (vdW-DF-cx): 0.39 eV, indirect. The least direct gap is 0.47 eV. That is in the zone of the magnetic cell, which is twice as large as the crystal's primitive cell and folds its bands."]}, "run_times": {"this_calculation": ["VASP, vdW-DF-cx single point, 14 runs: from 9 s (6 atoms, 175 k-points, light settings) to 5.9 min (12 atoms, 192 k-points, spin-polarised) on 16 vCPUs, summing to 19 min.", "VASP, vdW-DF-cx single point, 5 runs (24 atoms, spin-polarised): from 2.4 min (32 k-points, light settings) to 10 min (96 k-points) on 32 vCPUs, summing to 24 min.", "The learned potential PET-OMat, finite-difference Hessian to precondition DFT's relaxation, 4 runs: from 12 s (12 atoms) to 16 s (24 atoms) on 4 vCPUs (AMD EPYC), summing to 54 s.", "VASP, vdW-DF-cx relaxation, 3 runs (spin-polarised): from 2.3 min (6 atoms, 128 k-points, 4 steps) to 13 min (12 atoms, 192 k-points, 3 steps) on 16 vCPUs, summing to 19 min.", "VASP, vdW-DF-cx relaxation (24 atoms, 32 k-points, spin-polarised, 3 steps): 11 min on 32 vCPUs (Intel Xeon).", "VASP, vdW-DF-cx single point with band energies (12 atoms, 192 k-points, bands at 321 k-points, spin-polarised): 12 min on 16 vCPUs (AMD EPYC).", "Together these used 32 vCPU-hours."]}}